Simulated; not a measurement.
{"formula": "La2YCoIn", "space_group": "P4/mmm", "property": "magnetic ground state among collinear orders", "method": {"name": "r²SCAN", "program": "dft", "known_error": "On metals of V to Ni other than oxides and halides in our tests, it told rightly whether a magnet has a net moment or is an antiferromagnet in 82 of 96, made strong magnets' net moments 14% too large on average, and gave moments to 13 of 22 that have no magnetic order. Its competing phases and elements may have used any of our builds. Put on one zero, their energies agreed within 0.13 meV per atom in nine of ten, but about one magnetic run in fifty ended in another state."}, "notes": ["r²SCAN puts the magnetic metals Cr, Fe and Co too low in energy beside many of their compounds, so one that has been made can seem unstable, most of all where that element is among its competing phases."], "structure": {"cell": {"a": 5.104, "c": 5.518}, "sites": [["La", "2e", 0, 0.5, 0.5], ["Y", "1a", 0, 0, 0], ["Co", "1b", 0, 0, 0.5], ["In", "1c", 0.5, 0.5, 0]], "relaxed_in": "r²SCAN", "starting_structure": "a calculated one from the Alexandria database"}, "values": {"magnetic_order": "none", "kind_of_order_is_decided_in_this_method": true, "net_moment_μB_per_formula_unit": 0.0}, "ground_state": {"method": "r²SCAN", "program": "dft", "energy_above_hull_meV_per_atom": 81}, "notes_on_the_results": {"notes": ["No lower state came from starting with parallel or opposed spins."]}}